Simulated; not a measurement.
{"what": "The least recoil energy that knocks F off a surface, as in sputtering and in the ion step of plasma atomic layer etching", "surface": "bare Mo(100), then modified (added F: 24 in the cell, or 30.3 per nm²)", "kick": "It's given to the F atom, along the outward normal.", "series": "Other records change the material, its ending, the modifier, its coverage, the kicked atoms or the angle.", "method": "Born–Oppenheimer molecular dynamics in plane-wave PAW DFT, with r²SCAN in VASP, a cutoff of 400 eV and no dipole correction. It has a shifted 2×2 mesh, Gaussian smearing of 0.2 eV, whose free energy it follows, and the PAW files F and Mo.", "search": "The kicked atoms are given one common velocity, and the rest start still, at 0 K. Velocity Verlet moves them on VASP's forces, with no thermostat and a time step that keeps each move under about 0.1 Å. As bonds stretch, the electrons are solved again from spin-polarised starts, and a lower state is taken. A trial near the threshold then goes back to about where that state became the lower. The energy that it still gains is added to the outward motion of the kicked atoms and their ligands. A trial ends once the leading atom has turned back, or has come clear, with whatever it carries, by 2.5 Å more than the covalent radii's sum and at least 4 Å, or by 0.8 Å less once it's over the whole slab and pulled by under 0.2 eV/Å. One that does neither in 1.6 ps or 700 steps, or that nears the slab's next image, counts as not leaving. One that is clear counts as leaving if it has energy to spare. That is its kinetic energy along the normal, less the binding that remains and the numerical drift of the total energy, of which a hot molecule, or one with atoms that weren't kicked, is charged only its rise's share. The binding comes from the slab and the fragment calculated apart, each neutral and as it stands. Kicks are tried until one that takes it off and one that doesn't lie within 6%. That assumes that a stronger kick never does less, which can fail where the atom runs into others or can take them with it. Where that seemed likely, a weaker kick was tried too.", "limits": "This is one site and one direction, and counts only the first flight. What leaves is taken to be neutral, and the electrons stay in their lowest state that was found. Their total spin is free to change, which a real flight may be too quick for, and would then cost more. There are no vibrations, which would spread the threshold, and no spin–orbit coupling, which would lower it for a heavy open-shell atom. It isn't the ion energy at which sputtering begins, since an ion passes on only part of its energy, and that has to be turned outwards.", "check_against_measurements": "Three thresholds in r²SCAN were checked against electron-beam damage. A threshold's largest part is the energy to free an atom, which was checked by 24 elements' cohesive energies, without zero-point or spin–orbit terms. In r²SCAN those are a mean of 0.36 eV (6%) off, and the differences between elements 0.51 eV (25%), of which 94% have the right sign. The three thresholds meet the marks that were set beforehand, but those differences miss theirs, of 20%, so a comparison between elemental solids is rough. Its bonds to other elements weren't checked.", "slab": "Mo₅₆F₂₄, over 79 Å². The slab was cut from the bulk crystal, with 7 atomic layers. The lowest 2 are held at the bulk's places. The modified layer is the lowest, in r²SCAN+rVV10 in our DFT code, of those that learned potentials proposed after 18,670 trial structures. A plasma leaves a layer that is less ordered, and often thicker. Its lattice is r²SCAN+rVV10's, from our DFT code. Its free atoms were relaxed in r²SCAN in VASP, to a largest force of 0.04 eV/Å.", "threshold_in_r²SCAN": {"eV": 5.62, "between_eV": [5.538, 5.843], "found": "where the spare energy vanishes, by interpolation", "the_F_leaves_just_above_it_as": "F", "ratio_to_the_frozen_removal_energy": 1.1}, "doubts": ["Some of these results are doubtful; see the notes after them."], "the_kicked_atoms": {"about": "In r²SCAN, before the kick. Bonds are judged by distance, up to 1.25 times the covalent radii's sum, but none is counted between a compound's cations, and only one for an H on a non-metal. Bader's charges scatter by about 0.1 e between like atoms.", "kicked_mass_Da": 19.0, "depth_of_the_F_under_the_highest_atom_Å": 0.0, "bonds_to_the_rest_Å": {"F–Mo": [1.86]}, "Bader_charges_e": {"the_kicked_F": -0.52, "mean_of_the_atoms_that_hold_it": {"Mo": 2.35}}, "the_slab's_moment_μB": 11.4}, "frozen_removal_energy": {"about": "The energy to take the kicked atoms far away with every atom frozen, theirs and the slab's, as single points on the r²SCAN structure. The slab and the free atoms are each neutral, and each the lowest that a few starting spins led to. The other methods start from r²SCAN's electronic states, and only rVV10 has long-range dispersion. Nothing relaxes, so it's more than a desorption energy.", "eV": {"r²SCAN": 5.1, "r²SCAN+rVV10": 5.6, "PBEsol": 5.97, "RPBE": 5.28}, "the_methods": "agree that it costs energy", "spread_eV": 0.88, "spread_%_of_r²SCAN's": 17.2, "moments_in_r²SCAN_μB": {"free F": 1, "the slab that is left": 10.83}, "note": "The slab that is left has 2.8 μB in PBEsol and 2.8 μB in RPBE."}, "trials_in_r²SCAN": [{"kick_eV": 5.538, "outcome": "F comes clear, but would fall back", "after_fs": 80, "steps_calculated": 35, "highest_rise_Å": 2.9, "kinetic_energy_along_the_normal_eV": 0.43, "binding_that_remains_eV": 0.61, "spare_eV": -0.08, "drift_of_the_total_energy_%_of_the_kick": -1.7}, {"kick_eV": 5.843, "outcome": "F leaves", "after_fs": 65, "steps_calculated": 34, "highest_rise_Å": 2.84, "kinetic_energy_along_the_normal_eV": 0.87, "binding_that_remains_eV": 0.62, "spare_eV": 0.25, "gained_by_changes_of_spin_state_eV": 0.01, "drift_of_the_total_energy_%_of_the_kick": 0.2}, {"kick_eV": 7.434, "outcome": "F leaves", "after_fs": 44, "steps_calculated": 31, "highest_rise_Å": 2.74, "kinetic_energy_along_the_normal_eV": 2.52, "binding_that_remains_eV": 0.66, "spare_eV": 1.96, "drift_of_the_total_energy_%_of_the_kick": -1.4}], "the_slowest_flight_that_left": {"about": "In r²SCAN, after the kick of 5.843 eV. The rise, the kinetic energy and the pull are along the normal, for the centre of mass of the kicked atoms with any ligands that hung on them, less any that have broken away. Their moment is that within the PAW spheres, which hold only part of it.", "columns": ["fs", "rise_Å", "kinetic_energy_eV", "the_cell's_potential_energy_eV", "pull_back_eV_per_Å", "moment_μB"], "rows": [[7.34, 0.53, 4.29, 1.54, 3.88, 0.03], [16.31, 1.06, 2.66, 3.01, 2.5, 0.18], [27.56, 1.58, 1.67, 3.91, 1.42, 0.36], [38.76, 2.0, 1.23, 4.31, 0.77, 0.46], [54.03, 2.51, 0.96, 4.46, 0.3, 0.53]], "hardest_pull_eV_per_Å": 3.89, "at_a_rise_of_Å": 0.45, "as_F_comes_clear": {"angle_from_the_normal_deg": 21, "kinetic_energy_of_its_sideways_motion_eV": 0.13, "kinetic_energy_of_the_slab_eV": 0.32, "largest_move_of_an_atom_of_the_slab_Å": 0.29}}, "least_energy_of_a_particle_that_could_give_the_kick": {"about": "By the kinematics of one elastic head-on collision, from the r²SCAN threshold. They hold only for one direct hit from behind the atom, as by an electron that has crossed a thin foil, and aren't thresholds for a plasma's ions.", "an_ion_eV": {"He": 9.77, "Ne": 5.62, "Ar": 6.43, "Kr": 9.32, "Xe": 12.7}, "an_electron_keV": 46.5}, "tests_of_the_method": {"The frozen removal energy in r²SCAN on a shifted 4×4 mesh": {"eV": 5.1, "difference_eV": 0.0, "difference_%": 0.1}}, "structure": {"about": "In Å, with atoms counted from 0.", "cell": [[8.893, 0.0, 0.0], [0.0, 8.893, 0.0], [0.0, 0.0, 29.1]], "symbols": ["Mo", "Mo", "Mo", "Mo", "Mo", "Mo", "Mo", "Mo", "Mo", "Mo", "Mo", "Mo", "Mo", "Mo", "Mo", "Mo", "Mo", "Mo", "Mo", "Mo", "Mo", "Mo", "Mo", "Mo", "Mo", "Mo", "Mo", "Mo", "Mo", "Mo", "Mo", "Mo", "Mo", "Mo", "F", "F", "F", "Mo", "Mo", "Mo", "Mo", "Mo", "Mo", "Mo", "Mo", "Mo", "Mo", "Mo", "Mo", "Mo", "Mo", "Mo", "Mo", "Mo", "Mo", "F", "F", "F", "F", "F", "F", "F", "F", "F", "F", "F", "F", "F", "F", "F", "F", "F", "Mo", "Mo", "F", "F", "Mo", "Mo", "F", "F"], "positions": [[0.0, 2.223, 2.0], [2.223, 4.446, 2.0], [0.0, 6.67, 2.0], [2.223, 0.0, 2.0], [4.446, 2.223, 2.0], [6.67, 4.446, 2.0], [4.446, 6.67, 2.0], [6.67, 0.0, 2.0], [0.0, 0.0, 3.572], [2.223, 2.223, 3.572], [0.0, 4.446, 3.572], [2.223, 6.67, 3.572], [4.446, 0.0, 3.572], [6.67, 2.223, 3.572], [4.446, 4.446, 3.572], [6.67, 6.67, 3.572], [-0.002, 6.67, 5.187], [2.222, 0.0, 5.093], [-0.001, 2.223, 5.187], [2.221, 4.447, 5.087], [-0.008, 4.446, 6.688], [2.218, 6.676, 6.686], [0.004, 0.001, 6.691], [2.218, 2.217, 6.688], [-0.001, 2.222, 8.364], [2.211, 4.446, 8.173], [-0.004, 6.671, 8.36], [2.212, 0.003, 8.259], [-0.007, 0.0, 9.836], [2.24, 2.238, 9.817], [0.004, 4.467, 9.824], [2.232, 6.655, 9.803], [-2.352, 4.476, 11.532], [2.334, -0.024, 11.528], [-2.076, 2.473, 11.836], [4.501, 4.557, 11.902], [-1.939, 0.26, 13.272], [4.446, 6.67, 5.18], [6.67, 0.0, 5.09], [4.444, 2.223, 5.176], [6.669, 4.447, 5.093], [4.448, 4.446, 6.684], [6.673, 6.665, 6.692], [4.441, 0.003, 6.685], [6.669, 2.229, 6.683], [4.441, 2.224, 8.324], [6.678, 4.447, 8.257], [4.446, 6.671, 8.331], [6.676, 0.001, 8.184], [4.456, -0.009, 9.793], [6.656, 2.203, 9.792], [4.438, 4.45, 9.79], [6.644, 6.693, 9.826], [2.247, 4.459, 11.056], [6.642, 0.005, 11.076], [2.295, 6.851, 11.901], [2.214, 1.994, 11.902], [8.546, 4.536, 11.894], [4.697, 1.993, 13.188], [5.741, 3.538, 16.386], [-0.244, 2.472, 13.607], [2.152, 1.263, 17.235], [6.296, 4.122, 13.682], [4.369, -0.252, 11.88], [4.4, 1.175, 15.663], [-0.491, 2.8, 15.965], [-2.07, 0.355, 16.316], [1.966, 4.561, 15.966], [-2.386, 6.496, 11.94], [1.972, 4.494, 13.167], [0.492, 0.13, 15.363], [2.513, -0.043, 13.626], [0.801, 3.858, 14.704], [2.418, 0.453, 15.583], [2.912, -1.27, 16.057], [-0.364, 5.3, 14.556], [-1.546, 1.395, 14.867], [5.578, 2.58, 14.78], [0.329, 0.024, 11.912], [2.096, 2.273, 14.724]], "held_atoms": [0, 1, 2, 3, 4, 5, 6, 7, 8, 9, 10, 11, 12, 13, 14, 15], "kicked_atoms": [61], "direction_of_the_kick": [0, 0, 1], "moves_of_over_0.2_Å_by_the_end_of_the_trial_at_5.843_eV": {"F 61": [0.19, -0.58, 2.84], "F 70": [-0.04, 0.14, 0.18], "F 71": [0.02, 0.04, 0.26], "F 74": [0.02, 0.03, 0.29], "F 79": [0.01, 0.07, 0.24]}}, "notes_on_the_results": {"doubts": ["r²SCAN gives this metal's slab magnetic moments, which the real one probably lacks."]}, "run_times": ["r²SCAN relaxation in VASP, 3 runs (80 atoms): 3,702 to 5,279 s each on 32 vCPUs (AMD EPYC, Intel Xeon).", "single point in VASP (r²SCAN), 7 runs (79 to 80 atoms): 1,785 to 10,457 s each on 32 vCPUs (AMD EPYC, Intel Xeon).", "single points of a free atom or molecule in VASP, in several spin states (r²SCAN) (1 atoms): 45 s on 16 vCPUs (AMD EPYC).", "a leg of a r²SCAN trajectory in VASP, 12 runs (80 atoms): 5,175 to 19,248 s each on 32 vCPUs (AMD EPYC, Intel Xeon).", "single points in VASP (r²SCAN, r²SCAN+rVV10, PBEsol, RPBE), 2 runs (79 to 80 atoms): 3,712 to 4,891 s each on 32 vCPUs (AMD EPYC).", "single points of a free atom or molecule in VASP, in several spin states (r²SCAN, r²SCAN+rVV10, PBEsol, RPBE) (1 atoms): 59 s on 16 vCPUs (AMD EPYC).", "r²SCAN single point in VASP, with Bader's charges by critic2 (80 atoms): 2,630 s on 32 vCPUs (AMD EPYC)."]}